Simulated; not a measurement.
{"formula": "Ag2AsSe2S", "space_group": "Cmc2_1", "property": "electric field gradients and quadrupole couplings", "method": {"name": "r²SCAN+rVV10", "program": "dft", "known_error": "In our tests on 74 crystals, 83 quadrupole couplings of various elements lay typically 10% from the measured ones, and within 25% four times in five, though small ones can be far off."}, "notes": ["The gradients are for atoms at rest. Vzz is the tensor's principal value of largest size. A coupling is the size of eQVzz/h, for the isotope's tabulated quadrupole moment Q (Stone, IAEA, INDC(NDS)-0833, 2021).", "The remaining notes are on the crystal's structure and ground state.", "r²SCAN+rVV10 puts Cu's and Ag's filled d levels too high, so such a compound's gap is typically 0.6 to 1.1 eV too narrow, and can close."], "caution": "Some of these results are doubtful; see the notes after them.", "structure": {"cell": {"a": 11.401, "b": 6.723, "c": 7.615}, "sites": [["Ag", "8b", 0.1406, 0.1612, 0], ["As", "4a", 0, 0.3666, 0.4345], ["Se", "8b", 0.166, 0.1835, 0.3338], ["S", "4a", 0, 0.3485, 0.795]], "relaxed_in": "r²SCAN+rVV10", "starting_structure": "a calculated one from the Alexandria database"}, "values": {"sites": {"Ag": {"Vzz_1e21_V_per_m2": -5.94, "asymmetry": 0.63}, "As": {"Vzz_1e21_V_per_m2": -5.13, "asymmetry": 0.25, "Vzz_axis": "at 85° to its shortest bond (to S)", "isotope": "75As", "quadrupole_coupling_size_MHz": 38.6, "highest_NQR_line_MHz": 19.5}, "Se": {"Vzz_1e21_V_per_m2": 35.4, "asymmetry": 0.2}, "S": {"Vzz_1e21_V_per_m2": -14.6, "asymmetry": 0.89, "isotope": "33S", "quadrupole_coupling_size_MHz": 24.5, "highest_NQR_line_MHz": 13.8}}}, "ground_state": {"method": "r²SCAN+rVV10", "program": "dft", "energy_above_hull_meV_per_atom": 94, "magnetic_order": "none"}, "notes_on_the_results": {"notes": ["By Löwdin's projections, As's p orbital along the axis of Vzz holds 1.06 electrons, and the two across it 0.89 each on average. These counts move charge from anions to cations, so they compare only between sites with like neighbours, and to about 0.03 electron. In our tests an imbalance of under 0.2 electron followed the gradient poorly.", "At Ag, Se and S, a coarser mesh of k-points may change the gradient by up to a quarter, or by 0.04 × 10²¹ V/m² where it is small.", "Where the asymmetry is near 1, Vzz's sign and axis say little."]}, "run_times": {"this_property": ["r²SCAN+rVV10 single point with electric field gradients, 2 runs (12 atoms): 21 s (360 k-points) and 34 s (700 k-points) on 16 vCPUs (AMD EPYC).", "r²SCAN+rVV10 single point (12 atoms, 360 k-points): 26 s on 16 vCPUs (AMD EPYC).", "Together these used 22 vCPU-minutes."]}}